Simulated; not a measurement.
{"formula": "Ni5(TeO3)4Br2", "space_group": "C2/c", "property": "refractive index and optical absorption", "method": {"name": "r²SCAN+U+rVV10 by independent particles, moved to HSE06's gap, without excitons, local fields, phonons or spin–orbit coupling", "program": "dft", "known_error": "We have no test on magnets, and in our tests on 54 other crystals with direct gaps over 1.2 eV, it missed the refractive index measured below the gap by 3% on average."}, "notes": ["In a magnet one shift for all transitions is crude, and those within an ion's own shell, which colour many such crystals, are missing. Local fields would lower the index and the absorption most for light polarised perpendicular to its layers. In our tests on four layered semiconductors, that index less the one within the layers was 0.2 to 0.6 too high, so a large birefringence may be half the real one, and a small one many times too small or of the wrong sign. If p, d or f levels of Te form a band edge, spin–orbit coupling mixes them, which can brighten a weak or forbidden transition, though not one that parity forbids, and can shrink the spread between polarisations.", "The onsets share the error of HSE06's gap. In our tests on 44 magnetic insulators of 3d metals, HSE06 missed the measured gap, mostly an edge of absorption, by 0.7 eV on average, and was usually too wide.", "The remaining notes are on the crystal's structure and ground state.", "In our tests on oxides of divalent Mn or Ni, the gap in r²SCAN with a U was mostly too narrow, by up to 1.8 eV.", "r²SCAN+U+rVV10 can choose the wrong magnetic order, or give one to a crystal that really has none."], "values": {"refractive_index_at_long_wavelengths": 2.08, "electronic_permittivity": 4.31, "refractive_index_at_589_nm": 2.14, "refractive_index_at_589_nm_by_polarisation": {"at 61° from a": 2.07, "along b": 2.17, "at 26° from c": 2.18}, "birefringence_at_long_wavelengths": 0.094, "birefringence_at_589_nm": 0.109, "abbe_number": 22, "onset_of_direct_absorption_at_1_per_μm_eV": 4.2, "onset_above_band_gap_eV": 0.26, "onset_of_direct_absorption_at_10_per_μm_eV": 4.52, "direct_absorption_at_589_nm_per_μm": 0, "efficiency_of_an_ideal_solar_cell_0.5_μm_thick_by_direct_absorption_percent": 0.0}, "structure": {"cell": {"a": 20.033, "b": 5.234, "c": 16.198, "beta": 124.44}, "sites": [["Ni", "4e", 0, 0.2455, 0.25], ["Ni", "8f", 0.0095, 0.2184, 0.6225], ["Ni", "8f", 0.0859, 0.2152, 0.4701], ["Te", "8f", 0.1225, 0.3182, 0.1361], ["Te", "8f", 0.1449, 0.2853, 0.8794], ["Br", "8f", 0.2382, 0.3002, 0.5994], ["O", "8f", 0.0398, 0.1681, 0.1443], ["O", "8f", 0.0631, 0.4958, 0.3687], ["O", "8f", 0.0686, 0.379, 0.5685], ["O", "8f", 0.0753, 0.007, 0.8538], ["O", "8f", 0.0914, 0.1454, 0.017], ["O", "8f", 0.113, 0.3362, 0.7495]], "relaxed_in": "r²SCAN+U+rVV10 (U = 2.4 eV on Ni)", "starting_structure": "a measured one from the Crystallography Open Database"}, "ground_state": {"method": "r²SCAN+U+rVV10", "program": "dft", "energy_above_hull_meV_per_atom": 5, "magnetic_order": "antiferromagnetic"}, "notes_on_the_results": {"notes": ["Every transition is moved up by 0.92 eV, which makes the least direct gap 3.98 eV, as in HSE06. The band gap in HSE06 is 3.94 eV, and without phonons nothing is absorbed between the two.", "The transition across r²SCAN+U+rVV10's least direct gap, at Γ, is forbidden or nearly so: its Kane energy 2|p|²/m is under 0.01 eV. The first transition at that point whose mean Kane energy is 1 eV or more lies 1.49 eV higher.", "Some polarisation reaches 1 per μm at 4.14 eV, and at 4.24 eV all of them do, a spread of 0.11 eV. The first polarisation lies nearly perpendicular to the bc plane and the last nearly perpendicular to the ab plane, 71° apart.", "Up to 11 eV, the mean ε₂, smoothed by 0.1 eV, has a peak of 6.0 at 6.0 eV."]}, "run_times": {"this_property": ["HSE06 single point with band energies (46 atoms, 10 k-points, bands at 4 k-points, spin-polarised): 4.5 min on 32 vCPUs (Intel Xeon).", "r²SCAN+U+rVV10 single point with independent-particle optics (46 atoms, 81 k-points, 435 bands, k·p interpolation between the k-points, spin-polarised): 6.0 min on 16 vCPUs (AMD EPYC).", "r²SCAN+U+rVV10 single point with independent-particle optics (46 atoms, 81 k-points, 1 k-point for the optics, 124 empty bands, spin-polarised): 8.6 min on 16 vCPUs (AMD EPYC).", "Together these used 6.3 vCPU-hours."]}}